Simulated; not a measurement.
{"formula": "HoAu3Al7", "space_group": "R-3c", "property": "electron–phonon coupling and superconductivity", "method": {"name": "Harmonic phonons and their coupling to the electrons by linear response in r²SCAN, without spin–orbit coupling, and then the isotropic Eliashberg equations, with an assumed μ* of 0.13, the conventional value (arXiv:cond-mat/9604124), which we take at the phonons' root mean square energy", "program": "our DFT code", "known_error": "In our tests on 39 superconductors it gave 0.3 to 5.5 times the measured transition temperature, and typically 1.3 times, on 20 its λ was typically 1.5 times the value inferred from experiment, and a few metals that hardly superconduct, or don't, got transitions of up to 12 K, but no crystal in those tests has 4f moments."}, "notes": ["The mesh of phonons stands for a supercell 12 Å wide. The electrons' smearing of 0.4 eV, with which the phonons were calculated, can hide a weak charge-density wave. For the sums over the Fermi surface, the phonons and their coupling were interpolated onto a much denser mesh.", "With an eighth of the points on the mesh for the Fermi surface, λ comes out within 1%. The full mesh's density of states is within 3% of the converged one. The phonons' own mesh wasn't refined. At q = (0, 0, 1.5) and q = (0.5, 0, 0.5) in the reciprocal axes of the cell that is given, where a distortion would double the primitive cell, the phonons are merely interpolated, so an instability there could be missed.", "The 4f moments of Ho, which would break the pairs and could remove any transition, are left out. Spin–orbit coupling is left out, which may matter with Au.", "A transition temperature of zero means that none was found down to 0.1 K.", "The remaining notes are on the crystal's structure and ground state.", "Ho is calculated as trivalent, with its 4f electrons held in the core, so their moment and levels are left out. Its PAW file is pslibrary's, regenerated with an added f projector that was set by agreement with VASP.", "The ground state's values with spin–orbit coupling are our DFT code's without it, plus the changes that VASP finds in r²SCAN, since our DFT code can't add it with our PAW files that hold 4f electrons in the core."], "structure": {"cell": {"a": 8.04, "c": 20.932}, "sites": [["Ho", "6b", 0, 0, 0], ["Au", "18e", 0.3255, 0, 0.25], ["Al", "6a", 0, 0, 0.25], ["Al", "36f", 0.01, 0.2052, 0.1371]], "relaxed_in": "r²SCAN", "starting_structure": "a measured one from the Crystallography Open Database"}, "values": {"electron_phonon_coupling_lambda": 0.21, "lambda_by_the_element_that_moves": {"Ho": 0.02, "Au": 0.07, "Al": 0.12}, "three_lowest_branches_share_of_lambda_percent": 11, "most_strongly_coupled_share_of_the_zone_that_gives_half_of_lambda_percent": 46, "superconducting_temperature_without_4f_moments_K": 0.0, "superconducting_temperature_at_other_mu_star_without_4f_moments_K": {"0.10": 0, "0.16": 0}, "superconducting_temperature_anisotropic_without_4f_moments_K": 0.0, "sommerfeld_coefficient_with_phonon_enhancement_mJ_per_K2_per_mol_of_formula_units": 5.8, "states_of_both_spins_at_fermi_level_per_eV_per_atom": 0.18, "plasma_energy_eV": 3.6, "root_mean_square_fermi_speed_1e6_m_per_s": 0.7, "coupling_weighted_logarithmic_mean_phonon_energy_meV": 18, "coupling_weighted_root_mean_square_phonon_energy_meV": 26, "lambda_times_mean_square_phonon_energy_meV2": 140, "phonon_energy_below_which_half_of_lambda_lies_meV": 19, "highest_phonon_energy_meV": 46}, "ground_state": {"method": "r²SCAN", "program": "our DFT code", "energy_above_hull_meV_per_atom": 0, "magnetic_order_without_4f_moments": "none"}, "run_times": {"this_property": ["Our DFT code, r²SCAN single point (22 atoms, 3×3×3 k-mesh): 11 s on 4 vCPUs (Intel Xeon).", "Our DFT code, r²SCAN single point (22 atoms, 6×6×6 k-mesh): 5 s on 16 vCPUs (AMD EPYC).", "Our DFT code, r²SCAN relaxation (22 atoms, 100 k-points, 2 steps): 6 s on 16 vCPUs (AMD EPYC).", "Our DFT code, r²SCAN DFPT electron–phonon coupling with its ground state, Boltzmann resistivity and Eliashberg equations (22 atoms, 108 k-points, 4-point q-mesh, 2,048-point fine k- and q-mesh): 90 min on 60 vCPUs (Intel Xeon).", "Together these used 90 vCPU-hours."]}}